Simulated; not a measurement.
{"formula": "BaZn2As2", "space_group": "Pnma", "property": "point defect", "of": {"defect": "interstitial Zn"}, "method": {"name": "HSE06 supercell at one k-point, with the atoms held where r²SCAN left them after a search in PBEsol, and corrected for its size", "program": "VASP 6.6.1, with our DFT code for the band gap and the permittivities, our DFT code for the step to the valence-band top, and pydefect 0.10.1 for the correction", "known_error": "This sort of defect wasn't checked systematically, but donors' levels deeper than 0.1 eV were 0.3 eV from measured ones on average, and anion vacancies' 0.5 eV. Any check of this hybrid's levels against measurement, here or in the notes, used r²SCAN's step from the supercell's highest filled level to the valence-band top. None was repeated with the hybrid's own step, which is used here. That step is calculated in our DFT code, and is taken to be the same in VASP."}, "notes": ["Each charge's spin was chosen at a k-point that splits degenerate levels, and in PBEsol unless another came close there, so a higher one may be the true one. Only its likeliest places were calculated, so a lower one may have been missed. Only the nearest neighbours are listed, so longer bonds may be left out."], "caution": "Some of these results are doubtful; see the notes after them.", "values": {"host_band_gap_eV": 0.78, "stable_charges": [2, 1, 0], "further_charges_may_be_stable": true, "transition_levels": [{"charges": "+2/+1", "above_valence_band_eV": 0.52, "below_conduction_band_eV": 0.25}, {"charges": "+1/0", "above_valence_band_eV": null, "below_conduction_band_eV": null}]}, "structure": {"cell": {"a": 10.032, "b": 4.246, "c": 10.874}, "sites": [["Ba", "4c", 0.247, 0.25, 0.3262], ["Zn", "4c", 0.048, 0.25, 0.6172], ["Zn", "4c", 0.099, 0.25, 0.0505], ["As", "4c", 0.3504, 0.25, 0.0399], ["As", "4c", 0.4788, 0.25, 0.6595]], "relaxed_in": "r²SCAN", "starting_structure": "a measured one from the Crystallography Open Database"}, "ground_state": {"method": "r²SCAN", "program": "our DFT code", "energy_above_hull_meV_per_atom": 0, "magnetic_order": "none"}, "notes_on_the_results": {"notes": ["Charges from +2 to −2 were calculated, in a supercell of 60 atoms whose images lie 10.0 Å apart. There, at one mean-value k-point, away from Γ, VASP relaxed eleven defect structures with PBEsol, and then, with r²SCAN, the best at each charge that the defect held. A relaxation stops, often at its first step in the second functional, once it is predicted to gain under 4 meV more in the first or 8 meV in the second, and that gain is counted. One that runs out of steps may have up to 50 meV left. The size correction (after Kumagai and Oba) uses a static permittivity of 19 to 24 by axis, from our DFT code's perturbation theory with r²SCAN. That functional gives this crystal a direct gap of only 0.54 eV, so the permittivity is a rough one, from a coarse k-mesh that avoids the points of high symmetry.", "VASP then ran HSE06 on three of the defect's structures and on the perfect cell, with the atoms held. Those are the states that were stable in r²SCAN or might become so, and the hybrid hasn't tested any other charge. The valence-band top is the perfect cell's highest level, moved by HSE06's own step from its k-point to the true top, and the gap of 0.8 eV is HSE06's by our DFT code. The step from the perfect cell's highest filled level to the valence-band top is 0.30 eV, by two HSE06 runs in our DFT code on r²SCAN's structures: the perfect supercell at its one k-point, and the crystal's own cell on a k-mesh. Having only one k-point shifts that level, usually downwards through the exact exchange, and counting the step from it cancels that error.", "As the Fermi level rises through the gap, the defect's charge goes from +2 to +1, then 0. (+2/+1) lies 0.52 eV above the valence-band top and 0.25 eV below the conduction-band bottom. (+1/0) isn't settled: at a charge of 0, a further electron may well be held like the one before it, but this method can't show by how much. It isn't known whether the defect can turn negative.", "Counting from the valence-band top, the study from r²SCAN's energies, in the same gap, has (+2/+1) at 0.48 eV; (+1/0) not settled.", "At a charge of +2, it has 3 As at 2.36 to 2.48 Å and 3 Zn at 2.47 to 2.77 Å. At a charge of +1, with one unpaired electron and 31% of the atoms' spin on one Zn, it has 3 As at 2.38 to 2.57 Å and 3 Zn at 2.41 to 2.78 Å.", "These further numbers aren't settled. By HSE06's own states, at +2, +1 and 0, (+1/0) lies 0.24 eV inside the conduction band. The energy of so spread an electron depends on the cell. At its one k-point, the perfect crystal's lowest empty level lies 0.53 eV above the conduction-band bottom, and the electron gains up to 0.09 eV by exchange with itself.", "The remaining notes are on the crystal's structure and ground state.", "Learned potentials relaxed some other structures of this formula and put them higher, and DFT didn't calculate them, so one may still be lower.", "At its size, the gap in r²SCAN is typically 20 to 40% too narrow, by our tests, and can be under half the real one."]}, "run_times": {"this_property": ["Our DFT code, r²SCAN single point (20 atoms, 24 k-points): 17 s on 4 vCPUs (Intel Xeon 6975P-C).", "Our DFT code, HSE06 single point (20 atoms, 32 k-points): 1.8 min on 32 vCPUs (AMD EPYC).", "Our DFT code, r²SCAN single point with band energies (20 atoms, 63 k-points, bands at 4 k-points): 18 s on 4 vCPUs (AMD EPYC 9R45).", "Our DFT code, r²SCAN DFPT permittivity and Born charges with their ground state (20 atoms, 20 k-points): 46 s on one H100 GPU.", "Our DFT code, r²SCAN DFPT Γ-point phonons with their ground state (20 atoms, 20 k-points): 24 min on 16 vCPUs (AMD EPYC).", "pydefect, finite-size charge corrections, 13 runs: 2 to 3 s each on 4 vCPUs, summing to 28 s.", "Our DFT code, HSE06 single point of the perfect supercell for the step to the valence-band top (60 atoms, 1 k-point): 16 s on 16 vCPUs (Intel Xeon).", "Our DFT code, HSE06 single point with band edges for the step to the valence-band top (20 atoms, 54 k-points): 23 s on 16 vCPUs (Intel Xeon).", "Its runs, timed or not, include those on the perfect crystal, and the semilocal search for the defect's structures."]}}